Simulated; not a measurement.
{"title": "HF breaking the Si–O back bond of (*O)₂SiF₂, on amorphous SiO₂ with 4.1 F per nm² (after 1 HF), at site 1", "sort": "cleavage of a back bond", "process": "chemical etching, by neutral molecules or atoms in a vacuum, with no ions, light or solvent", "equation": "(*O)₂SiF₂ + HF(g) → (*O)SiF₃ + *OH", "notation": "A star marks an atom that is bound to the rest of the solid, a dot a dangling bond, and (g) one molecule or atom in the gas.", "surface": "amorphous SiO₂ with 4.1 F per nm². The surface had already been through (*O)₃SiF + HF(g) → (*O)₂SiF₂ + *OH. Each earlier step gave the lowest such product that a search found, whatever its barrier. The values are those of this slab's site 1 alone, and a glass's other sites can differ widely, even with the same formula.", "molecules": ["HF, hydrogen fluoride"], "series": [{"series": "A molecule breaks one of a surface atom's bonds (the proton's relay: none; the surface: amorphous SiO₂ with 4.1 F per nm²; the site: 1; the bond: to *O (a back bond); the atom's end groups: F₂; the atom's bonds to the solid: 2; the earlier steps: 1 × HF)", "what_changes": "the etchant", "here": "HF"}, {"series": "A molecule breaks one of a surface atom's bonds (the etchant: HF; the surface: amorphous SiO₂ with 4.1 F per nm²; the site: 1; the bond: to *O (a back bond); the atom's end groups: F₂; the atom's bonds to the solid: 2; the earlier steps: 1 × HF)", "what_changes": "the proton's relay", "here": "none"}, {"series": "A molecule breaks one of a surface atom's bonds (the etchant: HF; the proton's relay: none; the atom's end groups: F₂; the atom's bonds to the solid: 2; the earlier steps: 1 × HF; the kind of bond: one to the solid)", "what_changes": "the surface and its site, and where an atom has unlike bonds the one that breaks", "here": "amorphous SiO₂ with 4.1 F per nm²; site 1; (*O)₂SiF₂; bond to *O (a back bond)"}, {"series": "A molecule breaks one of a surface atom's bonds (the etchant: HF; the proton's relay: none; the surface: amorphous SiO₂ with 4.1 F per nm²; the site: 1; the atom's end groups at first: F; the kind of bond: one to the solid; the earlier steps' gas: HF)", "what_changes": "the number of earlier steps on that atom", "here": "1, (*O)₂SiF₂, bond to *O (a back bond)"}], "method": {"slab": "The slab was cut from a glass that the learned potential PET-MAD-S 1.6 quenched from the melt, and that r²SCAN+rVV10 relaxed to zero stress. Its lower part is held, and the cut bonds there are capped with H or OH. That potential chose which silanols to condense, and annealed the top, and r²SCAN+rVV10 then chose among several forms. F took the place of every silanol's OH, and one Si bears two. For this record DFT relaxed all but the 34 held atoms of the slab's 97 (Si₂₉H₇O₅₄F₇), in a periodic cell of 12.05 by 12.04 Å at 91° (1.45 nm²) that is 25 Å high. The cell's sides and the held atoms' places were set beforehand, with our DFT code, another plane-wave PAW code.", "dft": "Plane-wave PAW DFT in VASP 6.6.1, with a cutoff of 500 eV, the Γ point alone, Gaussian smearing of 0.01 eV and a dipole correction. Each gas is one molecule in a box, at the same cutoff. The PAW datasets are VASP's F_GW_new, H_GW, O_GW_new and Si, whose projectors are applied in real space on slabs. Structures were converged on r²SCAN+rVV10's own forces, to 0.03 eV/Å unless a doubt says otherwise, by our optimiser, in which a learned potential only chooses the next point. Each energy is then a single point from a fresh start, with its total moment held at a whole number. Where a closed shell on a slab had orbitals that polarise easily, or a narrow gap, a start with opposed moments was tried too, and a triplet if that won, if the gap was narrow or, in r²SCAN+rVV10, if one atom had filled and empty levels close together. A molecule with a small gap was tried at other total moments. Other methods began from r²SCAN+rVV10's moments, and on a slab kept an open shell's total. The lowest state is given, and that search can miss a lower one. The values in HSE06-D3(BJ), rev-vdW-DF2 and RPBE are such single points on r²SCAN+rVV10's structures, and not those methods' own minima or saddles. RPBE has no dispersion term, so can put a state that dispersion binds, as it does a large adsorbed molecule, far too high. Short launches in RPBE start each run, seed its spins, and print the charges of r²SCAN+rVV10's orbitals, which they then hold still. Their energies and forces, of which VASP can warn, aren't used. HSE06's exact exchange is on VASP's coarser grid (PRECFOCK = Fast), which by an estimate puts about 1% of such cases off by 0.02 to 0.05 eV, or over 10% of a small value.", "search": "Paths were searched with the potential PET-MAD (PET-MAD-S 1.6, learned from r²SCAN without spin), with D3(BJ) added. From 2 choices of reacting atoms it relaxed 112 poses with the bonds half made, tried to climb from 16 of them to saddles, and drove the bonds from 10 other starts, and found 26 paths, repeats included. 5 of the lowest paths were then tried in DFT. The record gives one that runs downhill from the gas if there is one, and otherwise the lowest, preferring those without side reactions. Each saddle has a negative curvature in DFT, and was followed down on both sides. A lower path, or another reaction altogether, may exist. Any barrier between the gas and the path's start wasn't searched for in DFT. Beside those counts, a second search from 40 new starts, with another learned potential, offered DFT two further paths. The lowest product was also sought by a second search, from new starts.", "clusters": "A value “on a cluster” is the slab's in HSE06-D3(BJ), plus the named method's less HSE06-D3(BJ)'s on H5F3O2Si2, which is cut from each structure around the reacting atoms, with H on its 4 cut bonds. A gas is its own cluster. Those runs are PySCF's, all-electron and scalar-relativistic (X2C), with density fitting and no counterpoise correction. The functionals are in x2c-TZVPPall with added diffuse functions, and the VV10 and rVV10 terms are evaluated on densities that were converged without them. CCSD(T) is on restricted Hartree–Fock orbitals in x2c-TZVPPall, with a frozen core, and without the empty natural orbitals that MP2 and HSE06 hardly fill. MP2 adds those orbitals and the step to x2c-QZVPPall with diffuse functions, without extrapolating. Whatever the cluster leaves out, such as most of a molecule's binding by dispersion, stays the hybrid's. As a test of the cut, the change from r²SCAN+rVV10 to HSE06-D3(BJ) in the barrier differs by 0.01 eV between cluster and slab, or 1% of that value. In six steps of deposition, ωB97M-V's values on a cluster lay a mean 0.07 eV (6%) from its values on the whole slab in our DFT code, mostly binding more, and 0.19 eV (25%) for one adsorption.", "zero_point_terms": "They are harmonic, from the vibrations of 8 atoms at and around the reacting bonds, with all the others held. DFT's are from central differences of 0.03 Å, which soften the turning of an X–H, so that a free H₂'s or HF's reads up to about 200i cm⁻¹. "}, "known_errors": ["Where 17 saddles from the same search were set against experiments, mostly for small molecules on silicon and metals, r²SCAN+rVV10's energy from the gas was off by 0.38 eV on average (70% of their mean size), and too low in 16. Against seven measured activation energies of eliminations from silanes, halodisilanes and germanes in the gas, r²SCAN+rVV10 with zero-point terms was off by 0.18 eV on average (8%), and missed our mark on the changes between like reactions (0.28 eV off, or about 100% of their mean size). On those molecules ωB97M-V (7%) and CCSD(T) (5%) met our marks. The highest step of one atom's removal didn't predict the measured activation energies of eight whole etches of Si and SiO₂, and missed our mark. Three of those, all by halogens or their atoms, had a stage for which no path to a stable product was found, and the other five were off by 0.8 eV on average (about 80%). These checks, and any counts of repeated searches, are from calculations in our DFT code, another code. The quickest 26 of 28 steps that were searched afresh in both codes had the same sort of outcome, though in one a search found only a part of the path. Their r²SCAN+rVV10 barriers and other energies differed by a mean 0.018 eV (under 2%), and by at most 0.05 eV but for two reaction energies (0.13 and 0.28 eV), whose searches probably found different products. The other 2 weren't compared.", "In a random 44 steps with a whole barrier, a harder search from another seed moved that by a mean 0.04 eV (3%), and lowered no highest saddle by over 0.05 eV, but in two it found only a barrier 0.3 or 0.5 eV (5 or 48%) higher. Of eight with a partial or stray path, it lowered one by 1.05 eV (75% of those barriers' mean). Of 11 with no barrier, it gave a saddle in one. ", "Energies are electronic ones, extrapolated to no smearing, with no zero-point, thermal or entropy terms and no spin–orbit coupling. They hold for this slab and coverage, and the slab's size wasn't varied for this case.", "A surface that earlier steps prepared may not be in its lowest form. "], "reacting_bonds": {"mechanism_searched": "The reacting Si atom gains F, and the O atom from which it parts gains H.", "site_and_mechanism": "directly", "bonds_to_form": ["Si74–F98", "O63–H99"], "bonds_to_break": ["F98–H99", "Si74–O63"]}, "outcome": "One saddle was found on the path.", "values": [{"quantity": "barrier", "definition": "The energy of the saddle less that of the adsorbed complex. The path itself starts 0.05 eV above the latter, and no barrier between those two was calculated.", "eV": {"r²SCAN+rVV10": 1.09, "CCSD(T) on a cluster": 1.33, "HSE06-D3(BJ)": 1.19, "rev-vdW-DF2": 1.05, "RPBE": 1.26, "ωB97M-V on a cluster": 1.22}, "agreement": "The slab's 3 methods with dispersion span 0.14 eV, or 13% of r²SCAN+rVV10's value.", "zero_point_term_to_add_eV": {"r²SCAN+rVV10": -0.07}}, {"quantity": "saddle's energy from the gas", "definition": "The energy of the saddle less that of the reactants apart. It's negative where the saddle lies below the gas's level.", "eV": {"r²SCAN+rVV10": 0.64, "CCSD(T) on a cluster": 1.02, "HSE06-D3(BJ)": 0.88, "rev-vdW-DF2": 0.74, "RPBE": 1.41, "ωB97M-V on a cluster": 0.88}, "agreement": "The slab's 3 methods with dispersion agree on the sign, and span 0.24 eV, or 38% of r²SCAN+rVV10's value. RPBE, without dispersion, has the same sign as r²SCAN+rVV10.", "zero_point_term_to_add_eV": {"r²SCAN+rVV10": 0.01}}, {"quantity": "reverse barrier", "definition": "The energy of the saddle less that of the path's end.", "eV": {"r²SCAN+rVV10": 1.11, "CCSD(T) on a cluster": 1.35, "HSE06-D3(BJ)": 1.21, "rev-vdW-DF2": 1.08, "RPBE": 1.38, "ωB97M-V on a cluster": 1.26}, "agreement": "The slab's 3 methods with dispersion span 0.13 eV, or 12% of r²SCAN+rVV10's value.", "zero_point_term_to_add_eV": {"r²SCAN+rVV10": -0.09}}, {"quantity": "largest rise", "definition": "Each method's own largest rise from one state to a later one, between the reactants and the products, among the states that it calculated. In r²SCAN+rVV10 it's from the adsorbed complex to the saddle.", "eV": {"r²SCAN+rVV10": 1.09, "CCSD(T) on a cluster": 1.33, "HSE06-D3(BJ)": 1.19, "rev-vdW-DF2": 1.05, "RPBE": 1.41, "ωB97M-V on a cluster": 1.22}, "agreement": "The slab's 3 methods with dispersion span 0.14 eV, or 13% of r²SCAN+rVV10's value.", "zero_point_term_to_add_eV": {"r²SCAN+rVV10": -0.07}}, {"quantity": "adsorption energy", "definition": "The energy of the adsorbed complex less that of the reactants apart. It's negative where the gas binds, before it reacts. Only places near the reacting sites were searched.", "eV": {"r²SCAN+rVV10": -0.45, "CCSD(T) on a cluster": -0.31, "HSE06-D3(BJ)": -0.31, "rev-vdW-DF2": -0.31, "RPBE": 0.15, "ωB97M-V on a cluster": -0.34}, "agreement": "The slab's 3 methods with dispersion agree on the sign, and span 0.14 eV, or 31% of r²SCAN+rVV10's value. RPBE, without dispersion, has the opposite sign to r²SCAN+rVV10.", "zero_point_term_to_add_eV": {"r²SCAN+rVV10": 0.08}}, {"quantity": "reaction energy", "definition": "The energy of the path's end less that of the reactants apart. It's negative where the step releases energy. The product is the minimum in which this path ends, and may not be the lowest.", "eV": {"r²SCAN+rVV10": -0.47, "CCSD(T) on a cluster": -0.34, "HSE06-D3(BJ)": -0.33, "rev-vdW-DF2": -0.33, "RPBE": 0.04, "ωB97M-V on a cluster": -0.38}, "agreement": "The slab's 3 methods with dispersion agree on the sign, and span 0.14 eV, or 30% of r²SCAN+rVV10's value. RPBE, without dispersion, has the opposite sign to r²SCAN+rVV10.", "zero_point_term_to_add_eV": {"r²SCAN+rVV10": 0.1}}, {"quantity": "reaction energy to the lowest product found", "definition": "The same equation's energy, to the lowest product of a separate search over sites and conformers, which a learned potential proposed and DFT relaxed. No path to that product was calculated. This case's series take this value. Its route or site: directly. In it Si74 is bonded to F98, F96, F94 and O63; O77 is bonded to H99 and Si69; F98 is bonded to Si74; H99 is bonded to O77.", "eV": {"r²SCAN+rVV10": -0.73, "HSE06-D3(BJ)": -0.6, "rev-vdW-DF2": -0.63, "RPBE": -0.25}, "agreement": "The slab's 3 methods with dispersion agree on the sign, and span 0.13 eV, or 18% of r²SCAN+rVV10's value. RPBE, without dispersion, has the same sign as r²SCAN+rVV10."}], "rate_constants": {"about": "log₁₀ of rates in s⁻¹ over one saddle at one site, by harmonic transition-state theory. Each takes its method's energies, and r²SCAN+rVV10's quantum vibrations of the atoms that the zero-point terms cover, with those under 50 cm⁻¹ raised to that. The spread is that of the methods with dispersion. It isn't the whole error, since tunnelling, other paths, anharmonic motion and the other atoms' entropy are left out. None is given where a barrier is too low for the theory, or from a molecule that the method binds by under 3kT. They haven't been checked against measurements, and aren't rates of growth or etching.", "tables": [{"of": "From the gas over the saddle. It's for a free site and an ideal gas at 1 Torr, and holds while adsorbed molecules mostly desorb again. None is given where they would mostly fill the site.", "rates": [{"celsius": 25, "log10_per_second": {"r²SCAN+rVV10": -8.5, "CCSD(T) on a cluster": -14.8, "HSE06-D3(BJ)": -12.5, "rev-vdW-DF2": -10.2, "RPBE": -21.5, "ωB97M-V on a cluster": -12.4}, "spread_in_decades": 6.3}, {"celsius": 250, "log10_per_second": {"r²SCAN+rVV10": -4.0, "CCSD(T) on a cluster": -7.6, "HSE06-D3(BJ)": -6.3, "rev-vdW-DF2": -5.0, "RPBE": -11.5, "ωB97M-V on a cluster": -6.3}, "spread_in_decades": 3.6}, {"celsius": 600, "log10_per_second": {"r²SCAN+rVV10": -1.6, "CCSD(T) on a cluster": -3.7, "HSE06-D3(BJ)": -2.9, "rev-vdW-DF2": -2.2, "RPBE": -6.0, "ωB97M-V on a cluster": -2.9}, "spread_in_decades": 2.1}]}, {"of": "From the adsorbed complex over the saddle. The molecule can desorb instead, so this doesn't rank gases by how readily they react.", "rates": [{"celsius": 25, "log10_per_second": {"r²SCAN+rVV10": -5.2, "CCSD(T) on a cluster": -9.2, "HSE06-D3(BJ)": -6.9, "rev-vdW-DF2": -4.5, "RPBE": null, "ωB97M-V on a cluster": -7.4}, "spread_in_decades": 4.7}, {"celsius": 250, "log10_per_second": {"r²SCAN+rVV10": 2.1, "CCSD(T) on a cluster": -0.2, "HSE06-D3(BJ)": 1.1, "rev-vdW-DF2": 2.5, "RPBE": null, "ωB97M-V on a cluster": 0.9}, "spread_in_decades": 2.7}, {"celsius": 600, "log10_per_second": {"r²SCAN+rVV10": 6.0, "CCSD(T) on a cluster": 4.6, "HSE06-D3(BJ)": 5.4, "rev-vdW-DF2": null, "RPBE": null, "ωB97M-V on a cluster": 5.2}}]}, {"of": "Backwards from the path's end over the saddle.", "rates": [{"celsius": 25, "log10_per_second": {"r²SCAN+rVV10": -5.2, "CCSD(T) on a cluster": -9.3, "HSE06-D3(BJ)": -6.9, "rev-vdW-DF2": -4.6, "RPBE": -9.7, "ωB97M-V on a cluster": -7.7}, "spread_in_decades": 4.7}, {"celsius": 250, "log10_per_second": {"r²SCAN+rVV10": 2.1, "CCSD(T) on a cluster": -0.2, "HSE06-D3(BJ)": 1.2, "rev-vdW-DF2": 2.5, "RPBE": -0.5, "ωB97M-V on a cluster": 0.7}, "spread_in_decades": 2.7}, {"celsius": 600, "log10_per_second": {"r²SCAN+rVV10": 6.0, "CCSD(T) on a cluster": 4.6, "HSE06-D3(BJ)": 5.5, "rev-vdW-DF2": 6.2, "RPBE": 4.5, "ωB97M-V on a cluster": 5.2}, "spread_in_decades": 1.6}]}]}, "states": {"about": "All of these are r²SCAN+rVV10's, unless a key names another method. An atom's number is its place in the cell, and a bonded neighbour is any atom within about 1.3 times the sum of the covalent radii, which at a saddle can be a mere contact. Energies count from the surface before the step, with any arriving gas far away. An imaginary wavenumber is from DFT's curvature along a direction that the optimiser's model gave, so its size is roughly a lower limit. Stiff vibrations are the harmonic ones above 1300 cm⁻¹, of the atoms around the reacting bonds alone. A slab's gap and edges are those of the whole thin slab at its k-points, surface states and underside included, so they aren't the material's own. Where a molecule has no bound empty level, its LUMO is a state of its box. The dipole is the whole cell's, and is positive where its positive end is on top. Bader's charges are from VASP's smooth valence density, in basins that critic2 found, and in tests lay up to 0.23 e from those of our DFT code (about 6% of Si's, and 10% of H's). ", "in_order": [{"state": "the surface before the step", "is": "a minimum", "lengths_Å": {"Si74–O63": 1.6}, "bonded_neighbours_Å": {"O63": "Si74 1.60, Si48 1.61", "Si74": "F96 1.56, F94 1.57, O77 1.60, O63 1.60"}, "bader_charges_e": {"O63": -1.62, "Si74": 3.28}, "gap_eV": {"r²SCAN+rVV10": 6.51, "HSE06-D3(BJ)": 7.67}, "band_edges_from_the_vacuum_eV": {"r²SCAN+rVV10": {"highest_filled": -8.84, "lowest_empty": -2.33}, "HSE06-D3(BJ)": {"highest_filled": -9.83, "lowest_empty": -2.16}}, "dipole_e_Å": -0.88, "angles_deg": {"Si74–O63–Si48": 137}}, {"state": "the arriving gas", "is": "a molecule of HF", "lengths_Å": {"F98–H99": 0.92}, "stiff_vibrations_per_cm": [4055], "bonded_neighbours_Å": {"F98": "H99 0.92", "H99": "F98 0.92"}, "bader_charges_e": {"F98": -0.77, "H99": 0.77}, "homo_lumo_gap_eV": {"r²SCAN+rVV10": 9.72, "HSE06-D3(BJ)": 10.73}}, {"state": "the adsorbed complex", "is": "a minimum off the path, the lowest that was found with the gas whole, which may lie at another site", "energy_eV": -0.45, "lengths_Å": {"F98–H99": 0.95, "H99–O78": 1.68, "F98–Si74": 2.9}, "stiff_vibrations_per_cm": [3490], "bonded_neighbours_Å": {"Si74": "F96 1.56, F94 1.58, O77 1.60, O63 1.61", "O78": "H97 0.97, Si71 1.63", "F98": "H99 0.95", "H99": "F98 0.95"}, "bader_charges_e": {"Si74": 3.28, "O78": -1.47, "F98": -0.81, "H99": 0.77, "sum over the atoms from the gas": -0.03}, "gap_eV": {"r²SCAN+rVV10": 6.55, "HSE06-D3(BJ)": 7.71}, "dipole_e_Å": -0.85}, {"state": "the path's start", "is": "a minimum", "energy_eV": -0.39, "lengths_Å": {"Si74–F98": 2.97, "O63–H99": 2.81, "F98–H99": 0.94, "Si74–O63": 1.61}}, {"state": "the saddle", "is": "a saddle", "energy_eV": 0.64, "lengths_Å": {"Si74–F98": 1.85, "O63–H99": 1.2, "F98–H99": 1.18, "Si74–O63": 1.74}, "angles_deg": {"H99–F98–Si74": 77, "O63–Si74–F98": 73, "F98–H99–O63": 128, "Si74–O63–H99": 81}, "imaginary_wavenumber_per_cm": 856, "stiff_vibrations_per_cm": [1916], "bonded_neighbours_Å": {"O63": "H99 1.20, Si48 1.66, Si74 1.74", "Si74": "F96 1.57, F94 1.63, F98 1.85, O77 1.62, O63 1.74", "F98": "H99 1.18, Si74 1.85", "H99": "F98 1.18, O63 1.20"}, "bader_charges_e": {"O63": -1.56, "Si74": 3.28, "F98": -0.78, "H99": 0.7, "sum over the atoms from the gas": -0.08}, "gap_eV": {"r²SCAN+rVV10": 6.55, "HSE06-D3(BJ)": 7.69}, "dipole_e_Å": -0.9}, {"state": "the path's end", "is": "a minimum", "energy_eV": -0.47, "lengths_Å": {"Si74–F98": 1.57, "O63–H99": 0.97, "F98–H99": 2.59, "Si74–O63": 2.66}, "stiff_vibrations_per_cm": [3714], "bonded_neighbours_Å": {"O63": "H99 0.97, Si48 1.61", "Si74": "F98 1.57, F94 1.57, F96 1.57, O77 1.60", "F98": "Si74 1.57", "H99": "O63 0.97"}, "bader_charges_e": {"O63": -1.48, "Si74": 3.29, "F98": -0.83, "H99": 0.7, "sum over the atoms from the gas": -0.13}, "gap_eV": {"r²SCAN+rVV10": 6.51, "HSE06-D3(BJ)": 7.66}, "dipole_e_Å": -0.78}]}, "structures": {"about": "Positions in Å of the reacting groups and the atoms that hold them, with the vacuum along +z. The minima and saddles are r²SCAN+rVV10's. The slab is periodic in its plane, so two bonded atoms may be printed a cell apart.", "the path's start": "Si48 7.55 2.54 11.95; O63 6.78 3.25 13.18; Si74 5.50 2.87 14.08; O77 5.41 1.29 14.34; F94 4.21 3.34 13.33; F96 5.57 3.68 15.42; F98 7.85 2.14 15.75; H99 8.20 2.99 15.59", "the saddle": "Si48 7.56 2.54 11.89; O63 6.70 3.23 13.13; Si74 5.33 2.47 13.90; O77 5.78 1.09 14.63; F94 4.80 1.86 12.49; F96 4.00 3.19 14.31; F98 6.20 3.45 15.20; H99 6.91 3.57 14.26", "the path's end": "Si48 7.57 2.56 11.95; O63 6.85 3.32 13.17; Si74 4.64 2.52 14.41; O77 5.61 1.25 14.49; F94 4.30 2.92 12.93; F96 3.27 2.14 15.08; F98 5.20 3.73 15.23; H99 7.42 3.60 13.89"}, "notes_on_the_results": {"doubts": ["This is one patch of 1.5 nm² of one glass, whose sites differ from each other and from other patches'. It has strained small rings, and hollows about 5 Å deep. Its highest filled level lies at its back."]}, "run_times": ["search for the lowest product with the learned potential PET-MAD and D3(BJ), 2 runs (97 to 99 atoms): 467 to 794 s each on 16 vCPUs (AMD EPYC).", "relaxations with the learned potential PET-MAD and D3(BJ) (97 atoms): 380 s on 8 vCPUs (AMD EPYC).", "search for the step's paths with the learned potential PET-MAD and D3(BJ) (99 atoms): 1,551 s on 16 vCPUs (AMD EPYC).", "starts for a second search with the learned potential PET-MAD and D3(BJ) (99 atoms): 422 s on 8 vCPUs (AMD EPYC).", "searches for saddles and their ends with a learned potential, and not DFT (99 atoms): 42 s on one shared H100.", "single points on a second search's paths with the learned potential PET-MAD and D3(BJ) (99 atoms): 158 s on 4 vCPUs (AMD EPYC).", "first guesses at the step's saddles with the learned potential PET-MAD and D3(BJ) (99 atoms): 461 s on 16 vCPUs (AMD EPYC).", "relaxations with a learned potential, and not DFT (99 atoms): 49 s on one shared H100.", "checks of the proposed structures with the learned potential PET-MAD and D3(BJ) (99 atoms): 23 s on 8 vCPUs (AMD EPYC).", "single points of a molecule or a capped cluster in HSE06-D3(BJ), ωB97M-V, r²SCAN+rVV10, in a triple-zeta basis, in PySCF, 5 runs (2 to 12 atoms): 10 to 68 s each on 8 vCPUs (AMD EPYC).", "CCSD(T) of a molecule or a capped cluster in a triple-zeta basis, with MP2 in a quadruple-zeta one, in PySCF, 2 runs (2 to 10 atoms): 10 to 121 s each on 8 vCPUs (AMD EPYC).", "CCSD(T) of a molecule or a capped cluster in a triple-zeta basis, with MP2 in a quadruple-zeta one, in PySCF, 3 runs (12 atoms): 140 to 228 s each on 16 vCPUs (AMD EPYC, Intel Xeon)."]}